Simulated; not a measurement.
{"formula": "BaAs2O6", "space_group": "C2/c", "property": "point defect", "of": {"defect": "Ba vacancy"}, "method": {"name": "r²SCAN supercell at one k-point, searched from several starting structures in PBEsol, corrected for its size, and set against HSE06's band edges", "program": "VASP 6.6.1, with our DFT code for the band edges and the permittivity, and pydefect 0.10.1 for the correction", "known_error": "This sort of defect wasn't checked systematically, but donors' levels deeper than 0.1 eV were 0.4 eV from measured ones on average, and anion vacancies' 0.6 eV; formation energies were 0.5 eV off for Schottky and Frenkel pairs, nearly all in halides, and a like calculation of neutral oxygen vacancies was 0.8 eV off."}, "notes": ["Charges from +2 to −2 were calculated, in a supercell of 72 atoms whose images lie 9.8 Å apart. There, at one mean-value k-point, away from Γ, VASP relaxed 35 defect structures with PBEsol, and then, with r²SCAN, the best at each charge that the defect held. A relaxation stops, often at its first step in the second functional, once it is predicted to gain under 4 meV more in the first or 8 meV in the second, and that gain is counted. One that runs out of steps may have up to 50 meV left. The size correction (after Kumagai and Oba) uses a static permittivity of 9.1 to 10.0 by axis.", "Only the nearest neighbours are listed, so longer bonds may be left out.", "The remaining notes are on the crystal's structure and ground state.", "A real form can lie above another if it is made at high pressure or temperature. DFT can also misrank two forms, as r²SCAN puts rutile above anatase, and hcp Co above bcc.", "The gap in r²SCAN is typically 20 to 30% too narrow, by our tests."], "caution": "Some of these results are doubtful; see the notes after them.", "structure": {"cell": {"a": 7.358, "b": 17.848, "c": 4.991, "beta": 128.47}, "sites": [["Ba", "4e", 0, 0.1442, 0.25], ["As", "4e", 0, 0.5344, 0.25], ["As", "4e", 0, 0.6878, 0.25], ["O", "8f", 0.1443, 0.2678, 0.6459], ["O", "8f", 0.1776, 0.4695, 0.6059], ["O", "8f", 0.1834, 0.3844, 0.0374]], "relaxed_in": "r²SCAN", "starting_structure": "a calculated one from the Materials Project"}, "values": {"stable_charges": null, "transition_levels": null, "formation_energy_with_fermi_level_at_valence_band_top_eV": null, "formation_energy_with_fermi_level_in_mid_gap_eV": null}, "ground_state": {"method": "r²SCAN", "program": "our DFT code", "energy_above_hull_meV_per_atom": 10, "magnetic_order": "none"}, "notes_on_the_results": {"notes": ["The band edges are HSE06's, by our DFT code, 5.0 eV apart. Aligned by the mean electrostatic potential, HSE06's valence-band top lies 0.79 eV below r²SCAN's, and its conduction-band bottom 0.42 eV above r²SCAN's, whose gap is 3.80 eV with the supercell's settings. Unless it is said below, a deep level stays put while those edges move, so its depth changes by that edge's shift.", "The defect's levels aren't settled, since at a charge of +2 the whole cell rearranged. Started from the same rearrangement, the perfect supercell gains nothing that matters in PBEsol, so the rearrangement is the defect's own, and reaches too far for this cell.", "The study goes on without counting those runs of the defect, so none of the numbers below is settled. As the Fermi level rises through the gap, the defect's charge goes from +2 to 0, then −1, then −2. (+2/0) isn't settled: at a charge of +1, its electron might trap itself in so polar a crystal, and no distortion that would trap it was calculated. Whatever that state's energy, the charges +2 and 0 cross 0.50 eV above the valence-band top and 4.51 eV below the conduction-band bottom. The charge of 0 may not be stable at all, since the state at a charge of +1 may lie lower. (0/−1) isn't settled: it comes out 1.03 eV above the valence-band top and 3.97 eV below the conduction-band bottom, but would move towards the trapped hole's level by as much as that one is too deep. The crossing (0/−2) doesn't depend on that, and lies 1.57 eV above the valence-band top. (−1/−2) lies 2.11 eV above the valence-band top and 2.89 eV below the conduction-band bottom: its hole traps itself on a single O (one with 1 As and 1 Ba neighbours). That comes from the closed shell's own orbital, counted from the band edge, which avoids the self-interaction that spreads such a carrier. This level moves with that edge, so HSE06's shift is no part of its depth.", "At a charge of −2, its 8 nearest O (at first 2.70 to 2.85 Å away) move about 0.05 Å outwards. At a charge of 0, its 8 nearest O (at first 2.70 to 2.85 Å away) move by up to 0.2 Å outwards and 0.1 Å inwards, and two O have formed a bond of 1.48 Å. At a charge of +2, one O atom nearby moves 2.0 Å, and then has 2 O at 1.45 Å. At a charge of −1 the defect has the trapped hole. 74% of its orbital is on one O, with 16% on another O nearby. The first O's bond to As, of 1.65 Å, lengthens by 0.07 Å, and its bond to Ba, of 2.76 Å, lengthens by 0.08 Å. The angle between those two bonds opens from 114° to 130°. A bond forms between one As and one O, which close from 2.59 to 1.97 Å.", "Formation energy, not settled: 2.30 eV with the Fermi level in mid-gap (3.17 eV at the valence-band top and −2.70 eV at the conduction-band bottom), under the conditions of growth that favour the defect most, with a chemical potential, counted from the element at 0 K, of −7.51 eV for Ba, in equilibrium with O₂ gas at 1000 K and 1 bar and solid AsO₂ from the Materials Project. Under the conditions that favour it least, it costs 1.02 eV more. Where the energy is below zero, the defect would form until it had moved the Fermi level.", "At a charge of −1 the defect can capture an electron from the conduction-band bottom, which frees 2.89 eV. Its luminescence isn't settled, since its levels aren't, so these numbers are only for information. The atoms then move, by 6.3 amu^½ Å in mass-weighted distance, and give 1.50 eV to phonons, so the emission peaks at 1.39 eV. Of that relaxation, 0.41 eV is the correction for the cell's size, mostly for the ions' polarisation beyond it. The motion and its forces are only those within the cell. By the forces that set off that motion, the phonons' mean energy is 55 meV, and so the Huang–Rhys factor is 27. That makes the band 0.67 eV wide at half its height in the cold, and 0.76 eV at 300 K. The two states' parabolas cross 0.32 eV up, which is the classical barrier to capture without light. Any error in HSE06's gap passes into these energies.", "At a charge of +2 at least one starting structure didn't settle, or rearranged the whole cell, and is left out. At a charge of 0 or above, the vacancy's holes can bond the anions around it in many ways. So further starting structures brought those anions together, or moved one towards the empty site. The most promising new structures, if any, were also relaxed in r²SCAN, and count where it finds them clearly lower. A still lower one isn't ruled out.", "These further numbers aren't settled. Another state at a charge of +2 isn't counted, since the whole cell rearranged. A state at a charge of +1 isn't counted, since this method can't put a further, loosely held hole on the same footing as the trapped first one. If they are counted, then by r²SCAN's own states, at +2, +1, 0, −1 and −2, without the trapped one, (+2/0) lies 0.90 eV above the valence-band top, and the metastable (+2/+1) lies 1.86 eV above the valence-band top.", "The remaining notes are on the crystal's structure and ground state.", "The crystal lies 10 meV per atom above another structure of this formula, one built by analogy with a form of SrAs₂O₆, in space group P6_3/mcm."]}, "run_times": {"this_property": ["Our DFT code, r²SCAN single point (18 atoms, 36 k-points): 9 s on 4 vCPUs (AMD EPYC).", "Our DFT code, HSE06 single point (18 atoms, 24 k-points): 38 s on 16 vCPUs (AMD EPYC).", "Our DFT code, r²SCAN single point with band energies (18 atoms, 72 k-points, bands at 4 k-points): 16 s on 4 vCPUs (AMD EPYC).", "Our DFT code, r²SCAN DFPT Γ-point phonons, permittivity and Born charges with their ground state (18 atoms, 36 k-points, further k-points of its own for the field's response): 40 s on 16 vCPUs (AMD EPYC).", "pydefect, finite-size charge corrections, 37 runs: 2 to 3 s each on 4 vCPUs, summing to 83 s.", "Its runs, timed or not, include those on the perfect crystal, and any on an element, but not those behind its hull of competing phases."]}}